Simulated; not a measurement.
{"formula": "SrLaAsSe", "space_group": "R3m", "property": "point defect", "of": {"defect": "Se vacancy"}, "method": {"name": "DD-RSH-CAM supercell at one k-point, with the atoms held where r²SCAN+rVV10 left them after a search in PBEsol, and corrected for its size", "program": "VASP 6.6.1, with our DFT code for the band gap and the permittivities, and pydefect 0.10.1 for the correction", "known_error": "Seven anion vacancies' levels were 0.2 eV from measured ones on average."}, "notes": ["Charges from +2 to 0 were calculated, in a supercell of 48 atoms whose images lie 11.7 Å apart. There, at one mean-value k-point, away from Γ, VASP relaxed five defect structures with PBEsol, and then, with r²SCAN+rVV10, the best at each charge that the defect held. A relaxation stops, often at its first step in the second functional, once it is predicted to gain under 4 meV more in the first or 8 meV in the second, and that gain is counted. One that runs out of steps may have up to 50 meV left. The size correction (after Kumagai and Oba) uses a static permittivity of 14.8 to 19.6 by axis.", "The remaining notes are on the crystal's structure and ground state.", "The gap in r²SCAN+rVV10 is typically 20 to 30% too narrow, by our tests."], "caution": "Some of these results are doubtful; see the notes after them.", "structure": {"cell": {"a": 4.402, "c": 21.583}, "sites": [["Sr", "3a", 0, 0, 0], ["La", "3a", 0, 0, 0.4933], ["As", "3a", 0, 0, 0.753], ["Se", "3a", 0, 0, 0.2456]], "relaxed_in": "r²SCAN+rVV10", "starting_structure": "a calculated one from the Alexandria database"}, "values": {"host_band_gap_eV": 1.47, "stable_charges": [2, 1, 0], "further_charges_may_be_stable": true, "transition_levels": [{"charges": "+2/+1", "above_valence_band_eV": 0.93, "below_conduction_band_eV": 0.54}, {"charges": "+1/0", "above_valence_band_eV": null, "below_conduction_band_eV": null}]}, "ground_state": {"method": "r²SCAN+rVV10", "program": "our DFT code", "energy_above_hull_meV_per_atom": 65, "magnetic_order": "none"}, "notes_on_the_results": {"notes": ["VASP then ran DD-RSH-CAM on three of the defect's structures and on the perfect cell, with the atoms held. Those are the states that were stable in r²SCAN or might become so, and the hybrid hasn't tested any other charge. The valence-band top is the perfect cell's highest level, moved by r²SCAN's step from its k-point to the true top, and the gap of 1.5 eV is DD-RSH-CAM's by our DFT code. DD-RSH-CAM's share of exact exchange falls from 100% at short range to 13% at long range, which is the inverse of the crystal's electronic permittivity, and is half way between at 0.4 Å.", "As the Fermi level rises through the gap, the defect's charge goes from +2 to +1, then 0. (+2/+1) lies 0.93 eV above the valence-band top and 0.54 eV below the conduction-band bottom. (+1/0) isn't settled: at a charge of 0, a further electron may well be held like the one before it, but this method can't show by how much. It isn't known whether the defect can turn negative.", "Counting from the valence-band top, the study from r²SCAN+rVV10's energies, in HSE06's gap of 1.4 eV, has (+2/+1) at 0.68 eV; (+1/0) not settled. That puts (+2/+1) 0.68 eV below HSE06's conduction-band bottom.", "At a charge of +2, its 3 nearest La (at first 3.14 Å away) move about 0.2 Å outwards, and its 3 nearest Sr (at first 3.17 Å away) move about 0.2 Å outwards. At a charge of +1, with one unpaired electron and 66% of the atoms' spin on three La and three Sr, its 3 nearest La (at first 3.14 Å away) move about 0.05 Å outwards, and its 3 nearest Sr (at first 3.17 Å away) move about 0.05 Å outwards.", "Much of the conduction-band bottom lies on La, whose 4f levels r²SCAN+rVV10 misplaces, so the defect's levels are less sure than usual.", "These further numbers aren't settled. By DD-RSH-CAM's own states, at +2, +1 and 0, (+1/0) lies 0.19 eV inside the conduction band. The energy of so spread an electron depends on the cell. At its one k-point, the perfect crystal's lowest empty level lies 0.58 eV above the conduction-band bottom, and the electron gains up to 0.21 eV by exchange with itself."]}, "run_times": {"this_property": ["Our DFT code, r²SCAN DFPT permittivity and Born charges with their ground state (4 atoms, 196 k-points, further k-points of its own for the field's response): 71 s on 4 vCPUs (AMD EPYC).", "Our DFT code, RPA@r²SCAN dielectric matrix at one q-point with its ground state (4 atoms, 4 k-points, 1,084 empty bands, 150 eV screening cutoff): 10 s on 16 vCPUs (Intel Xeon).", "Our DFT code, DD-RSH-CAM single point (4 atoms, 108 k-points): 30 s on 16 vCPUs (Intel Xeon).", "Our DFT code, r²SCAN single point, 2 runs (4 atoms): 5 s (108 k-points) and 9 s (338 k-points) on 4 vCPUs (AMD EPYC).", "Our DFT code, r²SCAN single point with band energies, 3 runs (4 atoms): from 5 s (108 k-points, bands at 8 k-points) to 11 s (108 k-points, bands at 69 k-points) on 4 vCPUs (AMD EPYC), summing to 24 s.", "Our DFT code, HSE06 single point (4 atoms, 108 k-points): 16 s on 16 vCPUs (AMD EPYC).", "Our DFT code, r²SCAN DFPT Γ-point phonons, permittivity and Born charges with their ground state (4 atoms, 196 k-points, further k-points of its own for the field's response): 23 s on 16 vCPUs (AMD EPYC).", "pydefect, finite-size charge corrections, 7 runs: 3 s each on 4 vCPUs (AMD EPYC), summing to 21 s.", "Its runs, timed or not, include those on the perfect crystal, and the semilocal search for the defect's structures."]}}